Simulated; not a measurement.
{"formula": "W2Cr3Fe", "space_group": "R-3m", "property": "relaxed structure and formation energy", "method": {"name": "r²SCAN", "program": "dft", "known_error": "On magnetic metals in our tests, it missed measured formation enthalpies by 0.08 eV per atom and volumes by 2% on average. Its competing phases and elements may have used any of our builds. Put on one zero, their energies agreed within 0.13 meV per atom in nine of ten, but about one magnetic run in fifty ended in another state."}, "notes": ["A learned potential took the relaxation's first steps, and DFT finished it. No distortion of lower symmetry was looked for, except any that an order of spins or orbitals brings, so the crystal may be unstable against one.", "The values with spin–orbit coupling rest on a further run, with no atom moved and the spins started along c. All the others leave it out.", "The hull is built from a list of measured and predicted phases of these elements, in the same method. Most of those were relaxed by a learned potential and then loosely by DFT, which in a few left the potential's cell as it was.", "In our tests the cohesive energies of 22 transition metals missed by 0.4 eV per atom on average, and a compound carries its elements' errors in proportion.", "The states at the Fermi level are averaged over about 0.1 eV.", "The formation energy is relative to bcc W, antiferromagnetic bcc Cr and ferromagnetic bcc Fe.", "Our list of phases has no other structure of this formula, so none was compared.", "r²SCAN puts the magnetic metals Cr, Fe and Co too low in energy beside many of their compounds, so one that has been made can seem unstable, most of all where that element is among its competing phases. In our tests, the formation energies of CoSb, Co₂P, Zr₂Co, HfCo₂, FeGe, FeSi and Cr₃Si lay about 0.1 to 0.2 eV per atom above measured ones, but those of Pt's alloys with Cr or Fe (CrPt₃, FePt, FePt₃ and Fe₃Pt) lay about as far below.", "r²SCAN can give a metal moments that are too large, or that the real one lacks, and can choose the wrong order."], "values": {"formation_energy_eV_per_atom": 0.228, "energy_above_hull_meV_per_atom": 228, "cohesive_energy_eV_per_atom": 4.95, "band_gap_eV": 0.0, "states_at_fermi_level_per_eV_per_atom": 0.92, "unenhanced_sommerfeld_coefficient_mJ_per_K2_per_mol_of_atoms": 2.16, "density_g_per_cm3": 12.49, "volume_Å3_per_atom": 12.84, "magnetic_order": "ferromagnetic", "kind_of_order_is_decided_in_this_method": true, "net_moment_μB_per_formula_unit": 3.22, "formation_energy_with_spin_orbit_eV_per_atom": 0.233, "band_gap_with_spin_orbit_eV": 0.0, "states_at_fermi_level_with_spin_orbit_per_eV_per_atom": 0.99, "dimensions_of_bonding": 3, "is_polar": false, "nearest_neighbours_Å": {"Cr–Cr": 2.36, "Cr–Fe": 2.42, "W–Fe": 2.77}, "neighbours": {"W": "3 Fe at 2.77 Å, 9 Cr (6 at 2.79 and 3 at 2.86 Å) and 4 W (3 at 2.91 and 1 at 2.98 Å)", "Cr": "4 Cr at 2.36 Å, 2 Fe at 2.42 Å and 6 W (4 at 2.79 and 2 at 2.86 Å) [icosahedron]", "Fe": "6 Cr at 2.42 Å and 6 W at 2.77 Å [icosahedron]"}, "lowest_mixture_of_other_formulas": [{"formula": "Cr", "share_of_atoms": 0.5}, {"formula": "W", "share_of_atoms": 0.333}, {"formula": "Fe", "share_of_atoms": 0.167}], "energy_above_that_mixture_meV_per_atom": 228}, "structure": {"cell": {"a": 4.711, "c": 12.024}, "sites": [["W", "6c", 0, 0, 0.376], ["Cr", "9d", 0.5, 0, 0.5], ["Fe", "3a", 0, 0, 0]], "relaxed_in": "r²SCAN", "before_relaxation": {"source": "a calculated one from the Alexandria database", "space_group": "R-3m", "cell": {"a": 4.733, "c": 11.971}, "sites": [["W", "6c", 0, 0, 0.3755], ["Cr", "9d", 0.5, 0, 0.5], ["Fe", "3a", 0, 0, 0]]}}, "run_times": {"relaxation_and_ground_state": ["The learned potential PET-OMat, first guess at the structure, which DFT may not use (6 atoms): 9 s on 4 vCPUs (AMD EPYC).", "r²SCAN single point, 13 runs: from 7 s (6 atoms, 5×5×5 k-mesh, spin-polarised) to 30 s (12 atoms, 256 k-points, spin-polarised, light settings) on 4 vCPUs (AMD EPYC), summing to 3.3 min.", "r²SCAN single point, 10 runs (spin-polarised): from 13 s (6 atoms, 9×9×9 k-mesh, light settings) to 40 s (12 atoms, 392 k-points, light settings) on 16 vCPUs (AMD EPYC), summing to 4.0 min.", "r²SCAN relaxation, 3 runs (spin-polarised): from 10 s (6 atoms, 8×8×8 k-mesh, 6 steps) to 23 s (12 atoms, 256 k-points, 5 steps) on 16 vCPUs (AMD EPYC), summing to 53 s.", "r²SCAN single point with band energies (6 atoms, 11×11×11 k-mesh, bands at 288 k-points, spin-polarised): 15 s on 16 vCPUs (AMD EPYC).", "r²SCAN single point with density of states (6 atoms, 6×6×6 k-mesh, 12×12×12 k-mesh for the density of states, spin-polarised): 19 s on 4 vCPUs (AMD EPYC).", "r²SCAN+SOC single point with density of states (6 atoms, 6×6×6 k-mesh, 12×12×12 k-mesh for the density of states): 20 s on 16 vCPUs (AMD EPYC).", "Together these used 1.7 vCPU-hours."]}}